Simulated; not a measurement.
{"formula": "CuInS2", "space_group": "I-42d", "property": "the gap and the moments in a hybrid functional", "method": {"name": "a hybrid functional, starting from the crystal as relaxed in r²SCAN", "program": "dft", "settings": {"hybrid": "B3LYP"}, "run_in": "B3LYP", "as_run": ["The DFT code calculated the crystal as relaxed in r²SCAN, with no atom moved, in B3LYP, which has 20% exact exchange at every range, with parameters fitted to molecules."], "in_general": "Bands and any moments are made self-consistent in the hybrid from the ground state's magnetic order, with atoms held and without spin–orbit coupling. The less a crystal screens, the more exact exchange it needs. In our tests against 125 nonmagnetic solids' measured gaps, HSE06 was mostly nearer where PBE0 gave under 5 eV, which averaged 0.5 too wide. PBE0 was nearer above. Beyond 6.5 eV both fell short. The DFT code gives the levels and the moments, and our own scripts find the band edges among them."}, "notes": ["The DFT code calculated the crystal as relaxed in r²SCAN, with no atom moved, in B3LYP, which has 20% exact exchange at every range, with parameters fitted to molecules."], "values": {"band_gap_by_B3LYP_in_eV": 1.45}, "structure": {"cell": {"a": 5.521, "c": 11.132}, "sites": [["Cu", "4a", 0, 0, 0], ["In", "4b", 0, 0, 0.5], ["S", "8d", 0.2217, 0.25, 0.125]], "relaxed_in": "r²SCAN", "starting_structure": "a measured one from the Crystallography Open Database"}, "notes_on_the_results": {"notes": ["Band gap (B3LYP): 1.45 eV, direct, at Γ. r²SCAN's own gap is 0.36 eV, and direct."]}, "run_times": {"this_calculation": ["B3LYP single point (8 atoms, 5×5×5 k-mesh): 31 s on 16 vCPUs (AMD EPYC).", "B3LYP single point with band energies (8 atoms, 5×5×5 k-mesh, bands at 2 k-points): 3.2 min on 16 vCPUs (Intel Xeon).", "Together these used 60 vCPU-minutes."]}}